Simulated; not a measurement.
{"formula": "K2FeP2O7", "space_group": "P-42_1m", "property": "surface energy and band edges", "of": {"face": "(1 0 0)", "termination": "O, with K at 1.04 Å beneath it as cut"}, "method": {"name": "r²SCAN+U (U = 2.5 eV on Fe) on a slab, with HSE06 for the band edges that are marked so", "program": "dft", "known_error": "Magnets with a gap are untested, and on ten faces of other crystals ionisation energies were on average 0.8 eV too low in r²SCAN and 0.4 eV off in HSE06, and up to 1.7 and 1.1 too low. No slab in those tests had a U."}, "notes": ["The slab was started in the crystal's magnetic order, and no other was tried at the face.", "The band edges are the crystal's own, and leave out the face's states in the gap.", "The moments are sizes, for each element's outermost atoms, however deep those lie. Each is within a sphere whose radius is about 0.4 of its atom's shortest bond, so a change in that bond at the face changes the value by that alone.", "The cut isn't flat, but goes round some atoms.", "The cut breaks 13.4 K–O (2.75 to 2.79 Å) and 4.5 Fe–O (2.00 Å) bonds per nm², for the two new faces together.", "The slab is bare and stoichiometric. A learned potential (PET-OMat) chose its cut and starting positions, from which r²SCAN+U relaxed it, with its middle held. A reconstruction may have been missed.", "The remaining notes are on the crystal's structure and ground state.", "In our tests on oxides, the gap in r²SCAN with a U missed measured ones by 0.5 eV on average, and was about as often too wide as too narrow.", "r²SCAN+U can choose the wrong magnetic order, or give one to a crystal that really has none."], "caution": "Some of these results are doubtful; see the notes after them.", "structure": {"cell": {"a": 8.118, "c": 5.511}, "sites": [["K", "4e", 0.1656, 0.6656, 0.4897], ["Fe", "2a", 0, 0, 0], ["P", "4e", 0.3665, 0.8665, 0.0389], ["O", "2c", 0, 0.5, 0.863], ["O", "4e", 0.3643, 0.8643, 0.7675], ["O", "8f", 0.0763, 0.2068, 0.8385]], "relaxed_in": "r²SCAN+U (U = 2.5 eV on Fe)", "starting_structure": "a measured one from the Crystallography Open Database", "slab": {"atoms": 72, "thickness_A": 24.4, "surface_cell": {"a": 5.51, "b": 8.12, "gamma": 90.0}}}, "values": {"surface_energy_J_per_m2": 0.66, "ionisation_energy_eV": 5.54, "electron_affinity_eV": 2.15, "ionisation_energy_hse06_eV": 5.85, "electron_affinity_hse06_eV": 1.59, "gap_at_face_eV": 3.09, "empty_surface_states_below_conduction_bottom_eV": 0.3, "tensile_surface_stress_averaged_over_directions_N_per_m": 0.6, "outer_atoms_move_out_from_slab_middle_A": {"O": -0.09}, "moment_within_spheres_of_topmost_atoms_μB": {"Fe": 3.29}, "their_moment_within_spheres_in_the_crystal_μB": {"Fe": 3.38}}, "ground_state": {"method": "r²SCAN+U", "program": "dft", "energy_above_hull_meV_per_atom": 0, "magnetic_order": "antiferromagnetic"}, "notes_on_the_results": {"notes": ["In HSE06 the crystal and the slab may have their open shells in different states, so its band edges are less sure.", "In the slab's middle, the orbitals that have a U started from the crystal's own filling. Near its faces they went on from a thinner slab's, which had started from that too. The free atoms were slightly shaken. Some or all of the outer Fe ions ended in another filling than the crystal's. The outer ions' other fillings weren't searched, and one may lie lower.", "The remaining notes are on the crystal's structure and ground state.", "Learned potentials relaxed some other structures of this formula and put them higher, and DFT didn't calculate them, so one may still be lower."]}, "run_times": {"this_property": ["The learned potential PET-OMat, first guess at the structure, which DFT may not use (24 atoms): 14 s on 4 vCPUs (AMD EPYC).", "The learned potential PET-OMat, screening and relaxations of candidate slabs, 4 runs: from 2.5 min (at most 96 atoms, 1 face) to 11 min (at most 96 atoms, 10 faces) on 16 vCPUs (Intel Xeon), summing to 22 min.", "r²SCAN+U relaxation in a fixed cell, 9 runs (spin-polarised): from 44 s (24 atoms, 36 k-points, 6 steps) to 9.3 min (120 atoms, 4 k-points, cell with vacuum, 8 steps) on 16 vCPUs, summing to 24 min.", "r²SCAN+U single point, 2 runs (24 atoms, spin-polarised): 24 s (45 k-points) and 45 s (36 k-points) on 4 vCPUs (Intel Xeon).", "r²SCAN+U single point, 10 runs (spin-polarised): from 24 s (72 atoms, 4 k-points, cell with vacuum) to 9.8 min (120 atoms, 9 k-points, cell with vacuum) on 16 vCPUs, summing to 20 min.", "r²SCAN+U single point with band energies, 3 runs (spin-polarised, cell with vacuum): from 86 s (72 atoms, 9 k-points, bands at 20 k-points) to 10 min (120 atoms, 9 k-points, bands at 17 k-points) on 16 vCPUs, summing to 13 min.", "r²SCAN+U single point with band energies, 2 runs (24 atoms, bands at 1 k-point, spin-polarised): 15 s (16 k-points) and 24 s (36 k-points) on 4 vCPUs (Intel Xeon).", "HSE06 single point with band energies (24 atoms, 16 k-points, bands at 2 k-points, spin-polarised): 63 s on 16 vCPUs (AMD EPYC).", "HSE06 single point, 2 runs (48 atoms, spin-polarised, cell with vacuum): 43 min (6 k-points) and 51 min (4 k-points) on 16 vCPUs (Intel Xeon).", "HSE06 single point (72 atoms, 4 k-points, spin-polarised, cell with vacuum): 3.2 h on 32 vCPUs (Intel Xeon).", "Together these used 149 vCPU-hours.", "These runs were for 3 cuts of its faces together."]}}